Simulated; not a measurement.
{"formula": "NiGe", "space_group": "C2/m", "property": "plasma frequency and Fermi velocity", "method": {"name": "r²SCAN", "program": "The DFT code and BoltzTraP2 26.3.1", "known_error": "In our tests on 28 metals, its plasma frequencies missed the measured ones by 13% in the median and were mostly too high, most of all in the magnets Fe and FeSn, at 1.7 and 2.6 times the measured."}, "notes": ["BoltzTraP2 interpolated the bands from 4338 irreducible k-points. The sums over the Fermi surface are at 300 K, without spin–orbit coupling. The plasma frequency is Drude's, unscreened. All electrons are taken to have one mean free path λ, which isn't calculated. Correlations that make electrons heavier are left out."], "values": {"plasma_frequency_eV": 4.71, "rms_fermi_velocity_1e5_m_per_s": 5.7, "resistivity_times_mean_free_path_1e-16_ohm_m2": 13.7, "lowest_plasma_frequency_eV": 3.33, "highest_plasma_frequency_eV": 6.33, "resistivity_times_mean_free_path_along_best_axis_1e-16_ohm_m2": 8.44, "resistivity_times_mean_free_path_along_worst_axis_1e-16_ohm_m2": 25.4}, "structure": {"cell": {"a": 11.691, "b": 3.776, "c": 4.902, "beta": 101.3}, "sites": [["Ni", "2a", 0, 0, 0], ["Ni", "2c", 0, 0, 0.5], ["Ni", "4i", 0.2048, 0, 0.3291], ["Ge", "4i", 0.1859, 0, 0.825], ["Ge", "4i", 0.4293, 0, 0.71]], "relaxed_in": "r²SCAN", "starting_structure": "a calculated one from the Alexandria database"}, "ground_state": {"method": "r²SCAN", "program": "dft", "energy_above_hull_meV_per_atom": 42, "magnetic_order": "none"}, "notes_on_the_results": {"notes": ["The plasma frequency is 6.33 eV along b, 3.91 at 4° from the normal to the ab plane and 3.33 at 4° from a, with a root mean square of 4.71.", "The resistivity times λ is 8.44 × 10⁻¹⁶ Ω m² along b, 16.3 at 7° from the normal to the ab plane and 25.4 at 7° from a, with a harmonic mean of 13.7.", "The remaining notes are on the crystal's structure and ground state.", "The crystal lies 42 meV per atom above another structure of this formula, a measured one (COD 9008935) in space group Pnma."]}, "run_times": {"this_property": ["r²SCAN single point with band energies, 9 runs (8 atoms, 540 k-points): from 9 s (bands at 199 k-points) to 21 s (bands at 1,446 k-points) on 16 vCPUs (AMD EPYC), summing to 2.2 min.", "BoltzTraP2, band interpolation and Boltzmann transport, 3 runs (8 atoms, 6 bands): from 7 s (199 irreducible k-points) to 13 s (1,403 irreducible k-points) on 4 vCPUs, summing to 28 s.", "BoltzTraP2, band interpolation and Boltzmann transport (8 atoms, 6 bands, 4,338 irreducible k-points): 58 s on 32 vCPUs (AMD EPYC).", "Together these used 69 vCPU-minutes."]}}